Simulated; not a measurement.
{"formula": "Na2LaTcN4", "space_group": "Pmn2_1", "property": "electric field gradients and quadrupole couplings", "method": {"name": "r²SCAN", "program": "dft", "known_error": "In our tests on 74 crystals, 83 quadrupole couplings of various elements lay typically 10% from the measured ones, and within 25% four times in five, though small ones can be far off."}, "notes": ["The gradients are for atoms at rest. Vzz is the tensor's principal value of largest size. A coupling is the size of eQVzz/h, for the isotope's tabulated quadrupole moment Q (Stone, IAEA, INDC(NDS)-0833, 2021). A site's number counts its element's sites in the structure's order.", "The remaining notes are on the crystal's structure and ground state.", "The gap in r²SCAN is typically 20 to 30% too narrow, by our tests."], "caution": "Some of these results are doubtful; see the notes after them.", "values": {"sites": {"Na": {"Vzz_1e21_V_per_m2": -1.06, "asymmetry": 0.77, "Vzz_axis": "towards a neighbouring N", "isotope": "23Na", "quadrupole_coupling_size_MHz": 2.66, "highest_NQR_line_MHz": 1.46}, "La": {"Vzz_1e21_V_per_m2": 5.41, "asymmetry": 0.7, "isotope": "139La", "quadrupole_coupling_size_MHz": 27.0, "highest_NQR_line_MHz": 5.48}, "Tc": {"Vzz_1e21_V_per_m2": 6.21, "asymmetry": 0.63, "isotope": "99Tc", "quadrupole_coupling_size_MHz": 19.4, "highest_NQR_line_MHz": 3.12}, "N1": {"Vzz_1e21_V_per_m2": -0.82, "asymmetry": 0.98, "isotope": "14N", "quadrupole_coupling_size_MHz": 0.408, "highest_NQR_line_MHz": 0.405}, "N2": {"Vzz_1e21_V_per_m2": -0.71, "asymmetry": 0.67, "isotope": "14N", "quadrupole_coupling_size_MHz": 0.35, "highest_NQR_line_MHz": 0.322}, "N3": {"Vzz_1e21_V_per_m2": -0.85, "asymmetry": 0.47, "isotope": "14N", "quadrupole_coupling_size_MHz": 0.419, "highest_NQR_line_MHz": 0.363}}}, "structure": {"cell": {"a": 7.12, "b": 6.783, "c": 5.556}, "sites": [["Na", "4b", 0.2404, 0.145, 0], ["La", "2a", 0, 0.3795, 0.4908], ["Tc", "2a", 0, 0.6846, 0.0265], ["N", "2a", 0, 0.4213, 0.965], ["N", "2a", 0, 0.6973, 0.3473], ["N", "4b", 0.2131, 0.8008, 0.9201]], "relaxed_in": "r²SCAN", "starting_structure": "a calculated one from the Alexandria database"}, "ground_state": {"method": "r²SCAN", "program": "dft", "energy_above_hull_meV_per_atom": 8, "magnetic_order": "none"}, "notes_on_the_results": {"notes": ["Where the asymmetry is near 1, Vzz's sign and axis say little."]}, "run_times": {"this_property": ["r²SCAN single point with electric field gradients (16 atoms, 160 k-points): 41 s on 4 vCPUs (Intel Xeon)."]}}